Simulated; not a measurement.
{"formula": "Sr2RuIrIn4", "space_group": "Amm2", "property": "Mössbauer parameters", "of": {"nucleus": "193Ir"}, "method": {"name": "r²SCAN", "program": "dft", "known_error": "These runs use's own PAW data, which differ from the ground state's."}, "notes": ["Spin–orbit coupling is left out, which can move the gradients at and beside Ir and In. In our tests it moved some heavy elements' by next to nothing, and Bi's in Bi₂Se₃ by over half.", "The line was fitted to shifts from −2.26 to +0.26 mm/s, so one outside that range may be further off."], "structure": {"cell": {"a": 8.019, "b": 4.326, "c": 11.221}, "sites": [["Sr", "2a", 0, 0, 0], ["Sr", "2b", 0.5, 0, 0.1167], ["Ru", "2a", 0, 0, 0.2754], ["Ir", "2b", 0.5, 0, 0.8394], ["In", "4c", 0.1954, 0, 0.7137], ["In", "4c", 0.3024, 0, 0.3995]], "relaxed_in": "r²SCAN", "starting_structure": "a calculated one from the Open Quantum Materials Database"}, "values": {"sites": {"Ir": {"isomer_shift_mm_per_s": 0.32, "quadrupole_splitting_mm_per_s": 1.7, "Vzz_1e21_V_per_m2": 10.4, "asymmetry": 0.62, "Vzz_axis": "along c"}}}, "ground_state": {"method": "r²SCAN", "program": "dft", "energy_above_hull_meV_per_atom": 105, "magnetic_order": "none"}, "notes_on_the_results": {"notes": ["The parameters are for atoms at rest. Velocities are for the γ ray of 73 keV. The splitting has the sign of eQVzz, for the ground level's tabulated quadrupole moment Q of +751 mb (Stone, IAEA, INDC(NDS)-0833, 2021).", "By Löwdin's projections in the DFT code, Ir's d orbitals hold 8.29 electrons, and dxy + dx²−y² − (dxz + dyz)/2 − dz² is −0.10, with z along the axis of Vzz. These counts move charge from anions to cations, so they compare only between sites with like neighbours, and to about 0.03 electron. A positive imbalance makes Vzz more positive, but uneven p orbitals, which aren't counted, often outweigh it.", "The isomer shift is against Ir metal, from the density at the nucleus by a straight line that is fitted to the measured shifts of 7 sites. So few sites make the known error itself unsure, and five of them are complex ions, which we calculated in salts of our own choice."]}, "run_times": {"this_property": ["r²SCAN single point with electric field gradients (8 atoms, 2,160 k-points): 2.3 min on 4 vCPUs (Intel Xeon).", "r²SCAN single point with electric field gradients on a coarser k-mesh as a check (8 atoms, 960 k-points): 86 s on 4 vCPUs (Intel Xeon).", "r²SCAN single point (8 atoms, 432 k-points): 74 s on 4 vCPUs (Intel Xeon).", "Together these used 20 vCPU-minutes."]}}